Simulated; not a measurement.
{"formula": "SrCu4Sn2", "space_group": "I4/mcm", "property": "Mössbauer parameters", "of": {"nucleus": "119Sn"}, "method": {"name": "r²SCAN", "program": "dft", "known_error": "In our tests its isomer shifts missed 27 measured ones by 0.12 mm/s on average, and its splittings were typically a quarter off, and too large for tin(II)."}, "notes": ["The parameters are for atoms at rest. Velocities are for the γ ray of 23.87 keV. The splitting has the sign of eQVzz, for the excited level's tabulated quadrupole moment Q of −132 mb (Stone, IAEA, INDC(NDS)-0833, 2021).", "The isomer shift is against CaSnO₃ or SnO₂, from the density at the nucleus by a straight line that is fitted to the measured shifts of 27 sites. How well it ranks similar crystals hasn't been tested.", "Spin–orbit coupling is left out, which can move the gradients at and beside Sn. In our tests it moved some heavy elements' by next to nothing, and Bi's in Bi₂Se₃ by over half."], "structure": {"cell": {"a": 8.182, "c": 7.737}, "sites": [["Sr", "4a", 0, 0, 0.25], ["Cu", "16l", 0.1334, 0.6334, 0.1605], ["Sn", "8h", 0.3372, 0.8372, 0]], "relaxed_in": "r²SCAN", "starting_structure": "a calculated one from the Materials Project"}, "values": {"sites": {"Sn": {"isomer_shift_mm_per_s": 1.6, "quadrupole_splitting_mm_per_s": 0.67, "Vzz_1e21_V_per_m2": -8.11, "asymmetry": 0.05, "Vzz_axis": "along c (towards a neighbouring Cu)"}}}, "ground_state": {"method": "r²SCAN", "program": "dft", "energy_above_hull_meV_per_atom": 34, "magnetic_order": "none"}, "notes_on_the_results": {"notes": ["At Sn, a coarser mesh of k-points changes the quadrupole splitting by 0.07 mm/s.", "By Löwdin's projections, Sn's valence shell holds 1.43 s and 3.41 p electrons, of which the p orbital along the axis of Vzz holds 1.19 electrons, and the two across it 1.11 each on average. These counts move charge from anions to cations, so they compare only between sites with like neighbours, and to about 0.03 electron. In our tests an imbalance of under 0.2 electron followed the gradient poorly. In a few test crystals an s electron was worth about +3.6 mm/s of shift, and a p electron −0.4."]}, "run_times": {"this_property": ["r²SCAN single point with electric field gradients (14 atoms, 9×9×9 k-mesh): 10 s on 16 vCPUs (AMD EPYC).", "r²SCAN single point with electric field gradients (14 atoms, 7×7×7 k-mesh): 26 s on 4 vCPUs (AMD EPYC).", "r²SCAN single point (14 atoms, 7×7×7 k-mesh): 33 s on 4 vCPUs (AMD EPYC).", "Together these used 6.6 vCPU-minutes."]}}